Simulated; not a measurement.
{"formula": "VFe4Ga", "space_group": "Cmmm", "property": "Bader charges", "method": {"name": "r²SCAN, with Bader's analysis of the density", "program": "our DFT code", "known_error": "In our tests on over 100 crystals, our DFT code's and VASP's mean charges of an element differed by 0.01 e in the median, and by about 0.3 e at most, in perchlorates, where our DFT code's match a calculation with all the electrons."}, "notes": ["A Bader charge is not an oxidation state: in a salt it's usually smaller, and in an alloy it also counts how the atoms share the space.", "Our own script averages the atoms' charges, and gives any maximum of the density on a bond between two like atoms of a non-metal or metalloid to those atoms.", "Electrons between the atoms, as in an electride, count as an atom's unless the density has a maximum there.", "The remaining notes are on the crystal's structure and ground state.", "r²SCAN puts the magnetic metals Cr, Fe and Co too low in energy beside many of their compounds, so one that has been made can seem unstable, most of all where that element is among its competing phases.", "r²SCAN can give a metal moments that are too large, or that the real one lacks, and can choose the wrong order."], "values": {"mean_charges_e": {"V": 0.86, "Fe": -0.16, "Ga": -0.23}, "mean_basin_volumes_Å3": {"V": 10.6, "Fe": 12.4, "Ga": 13.7}}, "structure": {"cell": {"a": 4.138, "b": 8.538, "c": 4.184}, "sites": [["V", "2a", 0, 0, 0], ["Fe", "4i", 0, 0.3297, 0], ["Fe", "4j", 0, 0.174, 0.5], ["Ga", "2c", 0.5, 0, 0.5]], "relaxed_in": "r²SCAN", "starting_structure": "a calculated one from the Alexandria database"}, "ground_state": {"method": "r²SCAN", "program": "our DFT code", "energy_above_hull_meV_per_atom": 22, "magnetic_order": "ferrimagnetic"}, "run_times": {"this_property": ["Our DFT code, r²SCAN single point with Bader charges (6 atoms, 1,152 k-points, spin-polarised): 1.9 min on 4 vCPUs (Intel Xeon)."]}}